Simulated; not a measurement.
{"formula": "Sr4RhAg3", "space_group": "Pmm2", "property": "Bader charges", "method": {"name": "r²SCAN, with Bader's analysis of the density", "program": "our DFT code", "known_error": "In our tests on over 100 crystals, our DFT code's and VASP's mean charges of an element differed by 0.01 e in the median, and by about 0.3 e at most, in perchlorates, where our DFT code's match a calculation with all the electrons."}, "notes": ["A Bader charge is not an oxidation state: in a salt it's usually smaller, and in an alloy it also counts how the atoms share the space.", "Our own script averages the atoms' charges, and gives any maximum of the density on a bond between two like atoms of a non-metal or metalloid to those atoms.", "Electrons between the atoms, as in an electride, count as an atom's unless the density has a maximum there."], "structure": {"cell": {"a": 4.416, "b": 4.668, "c": 11.604}, "sites": [["Sr", "1a", 0, 0, 0], ["Sr", "1b", 0, 0.5, 0.3043], ["Sr", "1c", 0.5, 0, 0.5385], ["Sr", "1d", 0.5, 0.5, 0.7969], ["Rh", "1a", 0, 0, 0.7284], ["Ag", "1b", 0, 0.5, 0.597], ["Ag", "1c", 0.5, 0, 0.2256], ["Ag", "1d", 0.5, 0.5, 0.09]], "relaxed_in": "r²SCAN", "starting_structure": "a calculated one from the Alexandria database"}, "values": {"mean_charges_e": {"Sr": 1.28, "Rh": -1.61, "Ag": -1.17}, "mean_basin_volumes_Å3": {"Sr": 22.5, "Rh": 37.0, "Ag": 37.3}}, "ground_state": {"method": "r²SCAN", "program": "our DFT code", "energy_above_hull_meV_per_atom": 21, "magnetic_order": "none"}, "run_times": {"this_property": ["Our DFT code, r²SCAN single point with Bader charges (8 atoms, 384 k-points): 50 s on 4 vCPUs (AMD EPYC)."]}}